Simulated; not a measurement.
{"formula": "LaCu5", "space_group": "P6/mmm", "property": "surface energy and work function", "of": {"face": "(1 0 -1 0)", "terminations": ["Cu, with 2 Cu at 0.74 Å beneath it as cut", "LaCu, with Cu at 1.49 Å beneath it as cut"]}, "method": {"name": "r²SCAN on a slab", "program": "dft", "known_error": "In our r²SCAN tests, work functions were 0.2 eV too low on average and up to 0.7 (37 faces of 16 crystals), and five elements' mean surface energies within 21% of measurement; compounds' are untested."}, "notes": ["The surface stress is rough: in our test on one face of a metal, it went from 0.8 to 1.9 N/m with the mesh and the thickness.", "The cut breaks 33.5 La–Cu (2.98 to 3.28 Å) and 23.9 Cu–Cu (2.51 to 2.98 Å) bonds per nm², for the two new faces together.", "The slab's two sides differ, so its energy and stress are their means, and any pair of numbers is in the order of the terminations.", "The slab is bare and stoichiometric. A learned potential (PET-OMat) chose its cut and starting positions, from which r²SCAN relaxed it, with its middle held. A reconstruction may have been missed, and no other thickness was tried."], "caution": "The crystal's structure or ground state is in some doubt; see the notes after the results.", "structure": {"cell": {"a": 5.156, "c": 4.052}, "sites": [["La", "1a", 0, 0, 0], ["Cu", "2c", "1/3", "2/3", 0], ["Cu", "3g", 0.5, 0, 0.5]], "relaxed_in": "r²SCAN", "starting_structure": "a calculated one from the Materials Project", "slab": {"atoms": 24, "thickness_A": 17.9, "surface_cell": {"a": 4.05, "b": 5.16, "gamma": 90.0}}}, "values": {"mean_surface_energy_J_per_m2": 1.22, "work_function_eV": [4.33, 2.82], "mean_tensile_surface_stress_averaged_over_directions_N_per_m": 1.7, "outer_atoms_move_out_from_slab_middle_A": [{"Cu": -0.19}, {"La": 0.05, "Cu": -0.16}]}, "ground_state": {"method": "r²SCAN", "program": "dft", "energy_above_hull_meV_per_atom": 0, "magnetic_order": "none"}, "notes_on_the_results": {"notes": ["The remaining notes are on the crystal's structure and ground state.", "Learned potentials relaxed some other structures of this formula and put them higher, and DFT didn't calculate them, so one may still be lower."]}, "run_times": {"this_property": ["The learned potential PET-OMat, first guess at the structure, which DFT may not use (6 atoms): 8 s on 4 vCPUs (AMD EPYC).", "The learned potential PET-OMat, screening and relaxations of candidate slabs, 3 runs (at most 112 atoms): from 50 s (1 face) to 3.0 min (12 faces) on 16 vCPUs, summing to 4.7 min.", "r²SCAN relaxation in a fixed cell, 5 runs (cell with vacuum, 4 steps): from 19 s (24 atoms, 49 k-points) to 3.8 min (60 atoms, 24 k-points) on 16 vCPUs (AMD EPYC), summing to 8.0 min.", "r²SCAN single point, 6 runs: from 24 s (24 atoms, 121 k-points, cell with vacuum) to 5.9 min (60 atoms, 54 k-points, cell with vacuum) on 16 vCPUs (AMD EPYC), summing to 13 min.", "r²SCAN single point, 3 runs (6 atoms): from 16 s (1,936 k-points) to 56 s (2,310 k-points) on 4 vCPUs (AMD EPYC), summing to 1.8 min.", "Together these used 6.9 vCPU-hours.", "These runs were for 5 cuts of its faces together."]}}